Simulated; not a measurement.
{"formula": "BaLa2FeN4", "space_group": "Cmcm", "property": "magnetic ground state among collinear orders", "method": {"name": "r²SCAN", "program": "dft", "known_error": "On metals of V to Ni other than oxides and halides in our tests, it told rightly whether a magnet has a net moment or is an antiferromagnet in 82 of 96, made strong magnets' net moments 14% too large on average, and gave moments to 13 of 22 that have no magnetic order. Its competing phases and elements may have used any of our builds. Put on one zero, their energies agreed within 0.13 meV per atom in nine of ten, but about one magnetic run in fifty ended in another state."}, "notes": ["The moments are spins alone, and a site's is that within a sphere whose radius is about 0.4 of its atom's shortest bond.", "A label such as N3 counts that element's sites, in the structure's order.", "Plain r²SCAN's moments in the antiferromagnetic metals that we tested were about right where the measured ones are large, but 1 to 2 μB too high where those are about 2 μB or less. Plain r²SCAN also gives moments, small or large, to many metals that have no magnetic order."], "caution": "Some of these results are doubtful; see the notes after them.", "structure": {"cell": {"a": 3.634, "b": 12.585, "c": 12.406}, "sites": [["Ba", "4c", 0, 0.102, 0.25], ["La", "8f", 0, 0.369, 0.045], ["Fe", "4c", 0, 0.8168, 0.25], ["N", "4a", 0, 0, 0], ["N", "4c", 0, 0.3781, 0.25], ["N", "8f", 0, 0.2594, 0.6258]], "relaxed_in": "r²SCAN", "starting_structure": "a calculated one from the Alexandria database"}, "values": {"magnetic_order": "antiferromagnetic", "kind_of_order_is_decided_in_this_method": true, "net_moment_μB_per_formula_unit": 0.0, "site_moments_μB": {"Fe": [2.47, -2.47], "N3": [0.13, -0.13]}, "list_of_orders": [{"order": "the ground state's order (spins opposed in all of the Fe–Fe pairs at 3.67 Å, half at 6.54 Å and half at 6.69 Å)", "energy_meV_per_magnetic_atom": -185}, {"order": "spins opposed in half of the Fe–Fe pairs at 3.67 Å, 3/4 at 6.54 Å and 3/4 at 6.69 Å", "energy_meV_per_magnetic_atom": -123}, {"order": "spins opposed in half of the Fe–Fe pairs at 3.67 Å, 3/4 at 6.54 Å and 1/4 at 6.69 Å", "energy_meV_per_magnetic_atom": -112}, {"order": "spins opposed in none of the Fe–Fe pairs at 3.67 Å, none at 6.54 Å and all at 6.69 Å", "energy_meV_per_magnetic_atom": -24}, {"order": "parallel spins", "energy_meV_per_magnetic_atom": 0}]}, "ground_state": {"method": "r²SCAN", "program": "dft", "energy_above_hull_meV_per_atom": 86}, "notes_on_the_results": {"notes": ["By their coarse meshes of k-points, the list's energies can be several meV off.", "Spins are opposed in all of the Fe–Fe pairs at 3.63 Å. The spins form (110) layers 1.3 to 2.2 Å apart, two up and two down.", "This is the lowest state found from ten collinear starts. The list's distances and energies, per Fe, are from rougher runs with fewer k-points, on the structure relaxed from parallel spins. With the two compared states relaxed and with the full k-points, this state lies 195 meV per Fe below parallel spins. The list leaves out further states, from −21 up.", "The ground state's bands, in r²SCAN, touch or overlap only slightly, and that functional can close a real gap."]}}